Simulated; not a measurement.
{"material": "NiZn", "family": "compounds of solder joints and wire bonds", "design": {"compound": "NiZn", "pad": "Ni", "solder": "Zn"}, "formula": "NiZn", "started_from": "a measured structure of the plain compound (Metallwirtschaft, Metallwissenschaft, Metalltechnik 15, 655, 1936; Crystallography Open Database 1538139)", "space_group_of_that_start": "P4/mmm", "method": "r²SCAN, at 0 K, with the cell and atoms relaxed and without spin–orbit coupling", "check_against_measurements": {"summary": "For plain compounds the change of volume passed its check against diffraction, where differences between two missed by 1.6 percentage points (root mean square, 106 crystals), or 2.1 for those of Fe and Co (19). Differences in the heat missed calorimetry's by 11 kJ for each mole of atoms on 44 crystals, and by 9 on 8 of Fe and Co. Young's modulus was compared with measurements on 15, one of them calculated in another structure, while Fe₃Al, tried later, gave no value. The energy above rivals is unchecked.", "properties": {"change of volume": {"bar": "met", "least_change_taken_as_resolved": "2.2 percentage points"}, "heat of reaction": {"bar": "missed, with an error in a change of 11 kJ for each mole of atoms, against a bar of 8 and 27 for predicting no change", "least_change_taken_as_resolved": "11.1 kJ/mol of atoms"}, "Young's modulus": {"bar": "missed, with an error in a ratio of a factor of 1.33, against a bar of 1.22 and 1.58 for predicting no change", "least_change_taken_as_resolved": "34%"}}}, "warnings": "The compound is in the lowest of the ordered structures that were tried, which isn't always the one that is known, and it may form only when hot or under pressure. Most measured compounds of Cu, Ni, Fe and Co give out more heat than is calculated, so a positive heat needn't mean that one doesn't form. The rivals are the elements and a list of binary compounds, calculated in the same way, with no solid solutions or ternary compounds. Phonons aren't tested.", "volume_change_on_forming_from_the_solid_elements_percent": -7.31, "heat_of_formation_kJ_per_mole_of_atoms": -24.48, "energy_above_its_rivals_kJ_per_mole_of_atoms": -14.96, "rivals_lowest_mixture_by_shares_of_the_atoms": {"Ni": 0.409, "Ni2Zn11": 0.591}, "largest_move_of_an_atom_on_relaxing_angstrom": 0.0, "largest_strain_of_the_cells_shape_percent": 1.0, "passes_the_test_of_stability": true, "test_of_stability": "On relaxing, no atom moves by over 0.6 Å and the cell's shape strains by at most 12%. The crystal also lies at most 5 kJ for each mole of atoms above its rivals, or, if the compound without additives already lies above its own rivals, at most 5 kJ more than that.", "volume_cubic_angstrom_per_atom": 11.561, "density_g_per_cm3": 8.91, "structure_before_relaxing": {"cell_angstrom": [[2.754, 0.0, 0.0], [0.0, 2.754, 0.0], [0.0, 0.0, 3.214]], "symbols": ["Ni", "Zn"], "fractional_positions": [[0.0, 0.0, 0.0], [0.5, 0.5, 0.5]]}, "structure_after_relaxing": {"cell_angstrom": [[2.6927, 0.0, -0.0], [0.0, 2.6927, 0.0], [-0.0, 0.0, 3.189]], "symbols": ["Ni", "Zn"], "fractional_positions": [[0.0, 0.0, 0.0], [0.5, 0.5, 0.5]]}, "hill_moduli_GPa": {"young": 187.4, "bulk": 169.9, "shear": 71.2}, "elastic_constants_in_the_relaxed_structures_axes_GPa": [[257.5, 98.9, 154.9, -0.0, -0.0, 0.0], [98.9, 257.5, 154.9, -0.0, -0.0, 0.0], [154.9, 154.9, 196.6, -0.0, 0.0, 0.0], [-0.0, -0.0, -0.0, 122.8, -0.0, -0.0], [-0.0, -0.0, 0.0, -0.0, 122.8, -0.0], [0.0, 0.0, 0.0, -0.0, -0.0, 80.0]], "elasticity": "Voigt order xx, yy, zz, yz, xz, xy, with engineering shears, from stresses under strains of about 1% with the atoms relaxed. The moduli are Hill's means for random grains.", "run_times": ["r²SCAN relaxation of the cell, 2 runs (2 atoms): 53 to 61 s each on 4 vCPUs (AMD EPYC).", "r²SCAN relaxation in a strained cell, 6 runs (2 atoms): 21 to 60 s each on 4 vCPUs (AMD EPYC).", "r²SCAN bands in the DFT code (2 atoms): 8 s on 16 vCPUs (AMD EPYC)."]}